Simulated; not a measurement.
{"formula": "Na2Ca3B5O8(SO4)2(OH)2Cl", "space_group": "C2/c", "property": "point defect", "of": {"defect": "Be on B's site", "site": ["B", "4e", 0, 0.8067, 0.25]}, "method": {"name": "HSE06 supercell at one k-point, with the atoms held where r²SCAN left them after a search in PBEsol, and corrected for its size", "program": "VASP 6.6.1, with our DFT code for the band gap and the permittivities, and pydefect 0.10.1 for the correction", "known_error": "Only two deep acceptors' levels were checked, which were 0.06 and 0.13 eV deeper than measured; it binds localised holes less deeply than our study in r²SCAN, by up to 2 eV in the widest gaps."}, "notes": ["Only the nearest neighbours are listed, so longer bonds may be left out.", "The remaining notes are on the crystal's structure and ground state.", "The gap in r²SCAN is typically 20 to 30% too narrow, by our tests."], "caution": "Some of these results are doubtful; see the notes after them.", "values": {"host_band_gap_eV": 7.51, "stable_charges": [0, -1], "further_charges_may_be_stable": true, "transition_levels": [{"charges": "0/-1", "above_valence_band_eV": 1.49, "below_conduction_band_eV": 6.02}]}, "structure": {"cell": {"a": 10.088, "b": 7.825, "c": 18.704, "beta": 92.82}, "sites": [["Na", "8f", 0.157, 0.2775, 0.0764], ["Ca", "4e", 0, 0.3928, 0.25], ["Ca", "8f", 0.0879, 0.2595, 0.5975], ["H", "8f", 0.1523, 0.0551, 0.423], ["B", "4e", 0, 0.8067, 0.25], ["B", "8f", 0.1658, 0.0137, 0.8175], ["B", "8f", 0.2397, 0.2694, 0.7496], ["S", "8f", 0.1376, 0.477, 0.4223], ["Cl", "4a", 0, 0, 0], ["O", "8f", 0.0128, 0.4548, 0.3759], ["O", "8f", 0.0397, 0.1017, 0.8151], ["O", "8f", 0.1105, 0.3114, 0.7297], ["O", "8f", 0.1352, 0.345, 0.9499], ["O", "8f", 0.1383, 0.3542, 0.4809], ["O", "8f", 0.154, 0.1425, 0.2725], ["O", "8f", 0.22, 0.0338, 0.3891], ["O", "8f", 0.2291, 0.3709, 0.2096], ["O", "8f", 0.2471, 0.0446, 0.6223]], "relaxed_in": "r²SCAN", "starting_structure": "a calculated one from the Materials Project"}, "ground_state": {"method": "r²SCAN", "program": "our DFT code", "energy_above_hull_meV_per_atom": 0, "magnetic_order": "none"}, "notes_on_the_results": {"notes": ["Charges from +1 to −1 were calculated, in a supercell of 198 atoms whose images lie 10.1 Å apart. There, at one mean-value k-point, away from Γ, VASP relaxed ten defect structures with PBEsol, and then, with r²SCAN, the best at each charge that the defect held. A relaxation stops, often at its first step in the second functional, once it is predicted to gain under 4 meV more in the first or 8 meV in the second, and that gain is counted. One that runs out of steps may have up to 50 meV left. The size correction (after Kumagai and Oba) uses a static permittivity of 6.8 to 7.9 by axis. Of three sites it is on the one that is lowest at a charge of −1, by 0.15 and 0.44 eV in PBEsol. Its other charges were started only there, and on another site its levels may differ.", "VASP then ran HSE06 on two of the defect's structures and on the perfect cell, with the atoms held. Those are the states that were stable in r²SCAN or might become so, and the hybrid hasn't tested any other charge. The valence-band top is the perfect cell's highest level, moved by r²SCAN's step from its k-point to the true top, and the gap of 7.5 eV is HSE06's by our DFT code.", "As the Fermi level rises through the gap, the defect's charge goes from 0 to −1. (0/−1) lies 1.49 eV above the valence-band top and 6.02 eV below the conduction-band bottom. No positive state was found to be stable in the gap (but no starting structure put a second hole into the first one's distortion).", "Counting from the valence-band top, the study from r²SCAN's energies, in the same gap, has (0/−1) at 2.57 eV. That study's energy at a charge of 0 isn't plain r²SCAN's, whose self-interaction tends to spread a carrier. The trapped hole's energy is taken from its orbital, as calculated in the same structure without that carrier.", "At a charge of −1, it has 4 O at 1.60 to 1.64 Å, where B had 4 O at 1.45 to 1.51 Å. At a charge of 0, with one unpaired electron and 81% of the atoms' spin on one O, it has 4 O at 1.55 to 1.72 Å, where B had 4 O at 1.45 to 1.51 Å.", "With self-interaction taken out, the study in r²SCAN traps a hole 2.57 eV from the valence-band top, at a charge of 0. Methods can differ by half an eV or more on such a carrier, even on one structure.", "HSE06 often makes so wide a gap too narrow, by a few tenths of an eV or, in the widest, by over 2 eV, so levels may lie further from one edge or both than is given, and one just inside the true gap may be missed."]}, "run_times": {"this_property": ["Our DFT code, r²SCAN single point (66 atoms, 16 k-points): 10 s on 16 vCPUs (AMD EPYC).", "Our DFT code, HSE06 single point with band energies (66 atoms, 9 k-points, bands at 1 k-point): 3.3 min on 16 vCPUs (AMD EPYC).", "Our DFT code, r²SCAN single point with band energies (66 atoms, 30 k-points, bands at 4 k-points): 13 s on 16 vCPUs (AMD EPYC).", "Our DFT code, r²SCAN DFPT Γ-point phonons, permittivity and Born charges with their ground state (66 atoms, 16 k-points, further k-points of its own for the field's response): 4.1 min on 16 vCPUs (AMD EPYC).", "pydefect, finite-size charge corrections, 16 runs: 2 to 7 s each on 4 vCPUs, summing to 54 s.", "Its runs, timed or not, include those on the perfect crystal, and the semilocal search for the defect's structures."]}}